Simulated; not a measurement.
{"formula": "LiV3O6", "space_group": "P1", "property": "relaxed structure and formation energy", "method": {"name": "r²SCAN+U (U = 1 eV on V)", "program": "dft", "known_error": "On oxides and halides with a U in our tests, it missed measured formation enthalpies by 0.03 eV per atom and volumes by 1% on average. Its competing phases and elements may have used any of our builds. Put on one zero, their energies agreed within 0.13 meV per atom in nine of ten, but about one magnetic run in fifty ended in another state."}, "notes": ["A learned potential took the relaxation's first steps, and DFT finished it. No distortion of lower symmetry was looked for, except any that an order of spins or orbitals brings, so the crystal may be unstable against one.", "The hull is built from a list of measured and predicted phases of these elements, in the same method. Most of those were relaxed by a learned potential and then loosely by DFT, which in a few left the potential's cell as it was.", "The energies of the metals with a U, and of O₂, F₂ and Cl₂, each have a shift that is fitted to measured formation enthalpies.", "A label such as V1 counts that element's sites, in the structure's order.", "The formation energy is relative to bcc Li, V's fitted energy and O₂'s fitted energy.", "The relaxed crystal is itself among the listed phases, one from the Materials Project.", "Its gap is called direct or indirect in the zone of the magnetic cell, which is twice as large as the crystal's primitive cell and folds its bands.", "In our tests on oxides, the gap in r²SCAN with a U missed measured ones by 0.5 eV on average, and was about as often too wide as too narrow.", "r²SCAN+U can choose the wrong magnetic order, or give one to a crystal that really has none."], "caution": "Some of these results are doubtful; see the notes after them.", "values": {"formation_energy_eV_per_atom": -2.474, "energy_above_hull_meV_per_atom": 32, "band_gap_eV": 1.01, "gap_is_direct": false, "least_direct_gap_eV": 1.06, "density_g_per_cm3": 4.34, "volume_Å3_per_atom": 9.78, "magnetic_order": "antiferromagnetic", "kind_of_order_is_decided_in_this_method": false, "net_moment_μB_per_formula_unit": 0.0, "dimensions_of_bonding": 3, "is_polar": true, "nearest_neighbours_Å": {"V–O": 1.77, "Li–O": 1.99}, "neighbours": {"Li": "6 O at 1.99 to 2.36 Å [LiO₆ octahedron, uneven bonds, angles 72 to 108°]", "V1 and V2": "6 O at 1.77 to 2.13 Å [VO₆ octahedron, uneven bonds, angles 77 to 106°]", "V3": "6 O at 1.93 to 2.09 Å [VO₆ octahedron, angles 78 to 100°]", "O1 and O3": "3 V at 1.87 to 2.01 Å and 1 Li at 2.18 to 2.36 Å", "O2 and O4": "3 V at 1.87 to 2.08 Å and 1 Li at 1.99 to 2.04 Å", "O5": "3 V (1 at 1.77, 1 at 2.05 and 1 at 2.13 Å) and 1 Li at 2.28 Å", "O6": "3 V (1 at 1.77, 1 at 2.09 and 1 at 2.13 Å) and 1 Li at 2.03 Å"}, "shortest_distances_of_other_pairs_Å": {"V–V": 2.78, "Li–V": 2.88}, "lowest_mixture_of_other_formulas": [{"formula": "V5O9", "space_group": "P-1", "share_of_atoms": 0.467, "formation_energy_eV_per_atom": -2.498}, {"formula": "V3O5", "space_group": "P-1", "share_of_atoms": 0.267, "formation_energy_eV_per_atom": -2.519, "structure_is_from": "the Materials Project"}, {"formula": "Li3VO4", "space_group": "Pmn2_1", "share_of_atoms": 0.267, "formation_energy_eV_per_atom": -2.5, "structure_is_from": "the Materials Project"}], "energy_above_that_mixture_meV_per_atom": 30}, "structure": {"cell": {"a": 4.887, "b": 4.988, "c": 5.343, "alpha": 62.95, "beta": 89.78, "gamma": 61.27}, "sites": [["Li", "1a", 0, 0, 0], ["V", "1a", 0.2112, 0.5558, 0.6401], ["V", "1a", 0.5051, 0.9909, 0.5343], ["V", "1a", 0.6968, 0.5792, 0.1404], ["O", "1a", 0.1119, 0.4325, 0.3571], ["O", "1a", 0.3364, 0.7432, 0.8326], ["O", "1a", 0.4158, 0.7605, 0.3537], ["O", "1a", 0.5799, 0.091, 0.8367], ["O", "1a", 0.7884, 0.0717, 0.3614], ["O", "1a", 0.9334, 0.4899, 0.8344]], "relaxed_in": "r²SCAN+U (U = 1 eV on V)", "before_relaxation": {"source": "a calculated one from the Materials Project", "space_group": "P1", "cell": {"a": 4.972, "b": 5.092, "c": 5.467, "alpha": 62.66, "beta": 89.5, "gamma": 60.98}, "sites": [["Li", "1a", 0, 0, 0], ["V", "1a", 0.2155, 0.5532, 0.6441], ["V", "1a", 0.5117, 0.9732, 0.5534], ["V", "1a", 0.7082, 0.5644, 0.153], ["O", "1a", 0.1185, 0.4251, 0.3726], ["O", "1a", 0.3381, 0.7372, 0.8436], ["O", "1a", 0.4225, 0.7479, 0.3716], ["O", "1a", 0.5826, 0.0802, 0.8475], ["O", "1a", 0.7927, 0.0626, 0.3729], ["O", "1a", 0.9366, 0.482, 0.8468]]}}, "notes_on_the_results": {"notes": ["The lowest orders lie so close that the rougher and the final runs rank them differently, so the kind of order isn't decided.", "Through its 6 O, Li shares a face with 1 V, edges with 3 V, and corners with 9 V. Through its 6 O, V1 shares a face with 1 Li, edges with 3 V, and corners with 3 Li and 6 V (V–O–V 131 to 143°). Through its 6 O, V2 shares a face with 1 V, edges with 3 V, and corners with 6 Li and 3 V (V–O–V 120 to 130°). Through its 6 O, V3 shares a face with 1 V, edges with 3 Li, and corners with 9 V (V–O–V 120 to 143°).", "The crystal lies 32 meV per atom above another structure of this formula, one built by analogy with a form of LiMn₃O₆, in space group Cm. That structure has a formation energy of −2.506 eV per atom and 9.8 Å³ per atom, and is listed with 10 atoms in its primitive cell. On its own mesh of k-points, that structure's gap is 0.8 eV in r²SCAN+U (a full calculation may find another magnetic order, and a gap that differs by about 1 eV).", "Occupations of the d shells' natural orbitals, out of 1 for each spin, with U = 1 eV on V: V1, majority 0.97, 0.36, 0.29, 0.27, 0.22 and minority 0.32, 0.28, 0.18 × 2, 0.12; V2, majority 0.96, 0.37, 0.31, 0.27, 0.25 and minority 0.31, 0.27, 0.18, 0.17, 0.11; V3, majority 0.95, 0.93, 0.29, 0.22, 0.17 and minority 0.23, 0.20, 0.12, 0.08, 0.07.", "The electrons with a U may settle in several states, and this is the lowest that a search found in this cell."]}, "run_times": {"relaxation_and_ground_state": ["r²SCAN+U single point, 5 runs (spin-polarised): from 26 s (20 atoms, 32 k-points, light settings) to 1.8 min (10 atoms, 384 k-points) on 4 vCPUs (Intel Xeon), summing to 4.2 min.", "r²SCAN+U single point (20 atoms, 192 k-points, spin-polarised): 4 s on one H100 GPU.", "r²SCAN+U search for the lowest filling of the orbitals, 2 runs (spin-polarised, light settings): 12 s (20 atoms, 18 k-points) and 42 s (10 atoms, 3×3×3 k-mesh) on 4 vCPUs.", "r²SCAN+U relaxation, 2 runs (10 atoms, spin-polarised): 4 s (448 k-points, 2 steps) and 6 s (210 k-points, 11 steps) on one H100 GPU.", "r²SCAN+U relaxation, 2 runs (spin-polarised): 19 s (10 atoms, 384 k-points, 2 steps) and 44 s (20 atoms, 108 k-points, 9 steps) on 16 vCPUs (AMD EPYC).", "r²SCAN+U relaxation (10 atoms, 210 k-points, spin-polarised, 11 steps): 2.2 min on 4 vCPUs (Intel Xeon Platinum 8488C).", "r²SCAN+U single point (10 atoms, 210 k-points, light settings): 37 s on 4 vCPUs (Intel Xeon).", "r²SCAN+U single point, 37 runs (spin-polarised): from 12 s (10 atoms, 210 k-points, light settings) to 62 s (20 atoms, 192 k-points) on 16 vCPUs (Intel Xeon), summing to 13 min.", "r²SCAN+U relaxation (20 atoms, 108 k-points, spin-polarised, 12 steps): 86 s on 16 vCPUs (Intel Xeon).", "r²SCAN+U single point with band energies (20 atoms, 192 k-points, bands at 177 k-points, spin-polarised): 58 s on 16 vCPUs (Intel Xeon).", "r²SCAN+U single point with band energies (20 atoms, 192 k-points, bands at 52 k-points, spin-polarised): 4 s on one H100 GPU.", "r²SCAN+U single point with band energies (20 atoms, 192 k-points, bands at 45 k-points, spin-polarised): 67 s on 4 vCPUs (AMD EPYC 9R45).", "Together these used 5.0 vCPU-hours and 19 s of an H100."]}}